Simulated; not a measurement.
{"material": "amorphous SiO₂/largely crystalline HfO₂ with an oxide layer of 50% Ba and 50% Mg", "family": "dipole layers between amorphous silica and largely crystalline hafnia", "design": {"dopant": "Ba", "codopant": "Mg", "share": 50}, "added_cations_1e14_per_cm2": {"Ba": 3.63, "Mg": 3.63}, "method": "Learned potentials made this structure. NEP89 quenched the two films, and PET-MAD relaxed them, and then, with every mass set to 25 u, melted the middle of the stack at 5000 K, held it at 3200 K for 4.5 ps, cooled it to 1400 K in 9 ps and then to 100 K, and relaxed it. r²SCAN at 500 eV (PAW, Γ point, dipole correction) then relaxed it for up to 12 steps, towards 0.12 eV/Å. Atoms tagged 0 stayed where the potentials put them, and those tagged 2 moved as one body. The undoped stacks' and crystalline oxides' values were calculated beforehand in the DFT code, with the same PAW files. A threshold shift is the vacuum step of a blank, which is the same stack with a layer of HfO₂, less this stack's.", "check_against_measurements": "This method missed its check: for six elements, differences between mean shifts were 0.32 V off, where 0.25 was allowed and predicting no change gives 0.44. That supports a large change's direction, and not its size. The other quantities are unchecked. No measured shift was compared for Ba.", "limits": "There is no silicon channel, gate metal or fixed charge, and the layer was put at the interface by hand. The potentials have no explicit long-range electrostatics. PET-MAD's energies favour large dipoles more than r²SCAN's do, so it probably exaggerates differences between layers. The slab's free faces can set its gap. The melt's height is fixed by an assumed volume for each oxide, which the added thickness mostly repeats.", "note": "This is one small glass. Its step scatters from glass to glass by 0.6 to 1.2 V, depending on the layer, so only the mean of many is a prediction. A state's shares are as the DFT code divides it among the atoms, and another division would give other shares.", "zero_of_the_shifts": "The blank only adds HfO₂ to HfO₂, which should shift nothing, yet its vacuum step lies 0.26 ± 0.05 V from that of the stack with no layer, for an unknown cause. So the zero of these shifts is unsure by about that much, and those from the blank were mostly more negative than the measured ones.", "threshold_shift_of_all_cells_V": {"mean": -0.983, "standard_error": 0.074, "cells": 128, "mean_from_the_stack_with_no_layer": -0.718}, "r2SCAN": {"vacuum_step_hafnia_less_silica_eV": -0.573, "slab_gap_eV": 3.853, "highest_filled_state_shares": {"Si": 0.0, "O": 0.94, "Hf": 0.05, "Mg": 0.01, "Ba": 0.0}, "lowest_empty_state_shares": {"Si": 0.22, "O": 0.64, "Hf": 0.01, "Mg": 0.04, "Ba": 0.09}, "threshold_shift_V": -0.279, "largest_force_left_eV_per_angstrom": 0.081, "dopants": {"Ba": {"effective_coordination_number": 4.96, "oxygen_bond_angstrom": 2.697, "share_of_its_oxygens_on_Si": 0.24, "share_of_its_oxygens_on_Hf": 0.71}, "Mg": {"effective_coordination_number": 4.32, "oxygen_bond_angstrom": 1.988, "share_of_its_oxygens_on_Si": 0.31, "share_of_its_oxygens_on_Hf": 0.62}}, "Si_O_Si_bridges": 44, "oxygens_on_one_Si": 8, "O_O_bonds": 0}, "structure_from_the_learned_potentials": {"cell_angstrom": [10.5, 10.5, 29.0], "elements": "Si O Si O O O O O O Si O O O O Si Si O Si O Si O O O O Si O Si Si O O Si O O Si Si Si O O O Si O Si O O O Si Si Si Si O O O O O O O O O O O Si Si O O Si O O Si O O O O O O O Hf Hf O O Hf O O O Hf O O Hf O Hf O O Hf O Hf O O Hf Hf O O Hf O O Hf O O O O Hf Hf Hf O O O O O Hf O Hf O O O O O O O O Hf Hf O O O Hf Hf Hf O O O O O O Hf Hf O O Mg O Mg O Ba O Mg O O Ba O Ba Mg Ba O", "tags": "0001010000110101000111100111100111110110010100100001100100011101111000111121211111212121212121111122121121212222111221222221121112212212122212221111111111111111", "positions_angstrom": [[9.522, 5.212, 6.558], [1.116, 10.161, 7.769], [8.882, 2.516, 6.551], [0.821, 0.369, 12.877], [2.77, 6.05, 5.726], [8.096, 3.45, 15.298], [8.828, 3.955, 5.774], [6.67, 3.954, 9.124], [2.35, 8.626, 5.844], [1.227, 9.735, 6.179], [8.678, 7.175, 12.659], [0.252, 5.408, 12.183], [7.623, 1.512, 6.284], [4.285, 8.469, 10.076], [9.323, 7.994, 6.498], [3.202, 4.523, 9.332], [2.025, 3.406, 5.463], [4.542, 7.228, 9.009], [2.175, 1.933, 7.514], [3.444, 9.699, 10.781], [8.545, 1.349, 10.533], [0.21, 1.378, 9.247], [2.232, 2.492, 13.87], [5.944, 7.46, 8.19], [6.15, 8.318, 6.81], [4.498, 0.047, 11.679], [10.164, 6.95, 12.052], [9.41, 8.056, 9.537], [2.74, 0.301, 9.75], [8.635, 5.38, 7.926], [1.447, 2.0, 6.057], [7.014, 10.377, 12.082], [6.161, 2.206, 11.014], [7.44, 1.394, 11.673], [0.317, 4.233, 11.011], [0.875, 1.996, 13.195], [1.71, 0.561, 5.336], [4.184, 3.237, 9.728], [7.804, 2.223, 12.988], [3.375, 7.465, 6.294], [9.518, 6.581, 5.716], [8.563, 2.183, 14.465], [7.717, 8.217, 6.39], [4.175, 5.806, 9.735], [3.365, 7.484, 7.919], [2.111, 4.739, 6.44], [1.422, 9.37, 13.15], [8.258, 4.146, 8.901], [6.875, 0.624, 7.45], [3.033, 4.495, 7.735], [9.944, 7.774, 8.004], [8.266, 0.785, 15.217], [0.569, 2.831, 11.788], [5.924, 9.937, 6.903], [8.842, 2.826, 8.149], [9.838, 9.585, 9.956], [4.935, 7.755, 5.839], [0.576, 4.932, 6.938], [10.242, 9.147, 5.81], [2.43, 9.083, 11.886], [9.312, 0.485, 9.397], [5.717, 2.694, 9.521], [5.98, 1.523, 8.443], [10.423, 7.189, 10.48], [5.538, 10.024, 12.862], [9.368, 4.266, 10.178], [7.908, 7.812, 9.969], [1.67, 0.915, 8.666], [10.326, 1.927, 6.18], [8.086, 10.448, 8.296], [1.772, 4.445, 10.134], [1.883, 9.246, 14.7], [6.746, 10.169, 18.302], [0.389, 8.091, 13.006], [1.422, 4.634, 23.66], [8.442, 0.176, 17.12], [8.427, 6.079, 22.129], [9.901, 5.033, 17.372], [8.335, 5.886, 20.096], [1.352, 8.799, 16.635], [2.584, 7.323, 17.175], [7.213, 4.96, 17.431], [6.67, 2.243, 21.654], [10.184, 5.204, 19.377], [1.415, 2.191, 23.597], [8.47, 1.047, 20.016], [3.171, 3.486, 23.236], [1.461, 6.11, 20.073], [6.672, 3.493, 23.24], [1.09, 3.568, 19.5], [4.925, 9.885, 23.656], [3.218, 3.519, 19.573], [10.169, 7.486, 21.638], [10.23, 2.023, 19.411], [8.172, 8.812, 16.277], [4.414, 8.715, 19.188], [8.602, 6.785, 17.053], [6.617, 1.698, 19.423], [6.675, 10.213, 21.843], [8.428, 9.891, 23.654], [6.606, 5.225, 19.282], [3.175, 4.957, 21.844], [8.379, 8.957, 20.09], [6.491, 8.656, 19.62], [10.171, 10.212, 21.832], [3.232, 5.031, 18.354], [3.17, 2.236, 21.648], [3.251, 1.97, 18.47], [4.925, 0.828, 22.134], [10.175, 8.74, 23.222], [1.423, 0.825, 22.121], [10.164, 2.24, 21.642], [5.493, 3.494, 19.486], [5.252, 0.308, 14.213], [6.87, 7.269, 18.284], [8.423, 2.198, 23.606], [4.925, 6.076, 22.133], [7.094, 1.985, 17.542], [3.176, 8.738, 23.226], [6.685, 7.491, 21.647], [3.178, 7.485, 21.644], [3.177, 10.209, 21.836], [4.919, 4.637, 23.664], [10.395, 7.4, 15.905], [1.284, 0.704, 20.001], [1.424, 7.443, 23.592], [4.953, 0.698, 20.039], [3.11, 7.032, 19.186], [10.274, 8.814, 19.691], [8.434, 7.447, 23.604], [6.674, 4.964, 21.85], [1.848, 8.716, 19.398], [8.423, 0.832, 22.128], [1.424, 6.071, 22.125], [3.1, 10.412, 19.141], [4.918, 2.194, 23.61], [8.859, 3.564, 19.345], [4.93, 7.444, 23.602], [8.424, 4.642, 23.661], [10.174, 4.958, 21.84], [4.967, 6.216, 20.009], [6.68, 8.741, 23.232], [10.17, 3.487, 23.232], [1.426, 9.885, 23.647], [5.76, 8.438, 13.011], [7.252, 8.124, 11.725], [9.773, 1.77, 17.508], [6.712, 4.792, 15.463], [9.99, 7.183, 18.663], [5.565, 8.442, 15.851], [2.83, 10.129, 17.219], [8.975, 7.816, 14.542], [10.153, 2.327, 14.198], [4.984, 4.095, 14.978], [4.65, 1.915, 16.216], [7.62, 6.527, 15.317], [1.645, 5.106, 16.095], [8.549, 3.418, 17.258], [4.324, 3.184, 12.839], [10.265, 9.7, 17.817]]}, "structure_after_r2SCAN": {"cell_angstrom": [10.5, 10.5, 29.0], "elements": "Si O Si O O O O O O Si O O O O Si Si O Si O Si O O O O Si O Si Si O O Si O O Si Si Si O O O Si O Si O O O Si Si Si Si O O O O O O O O O O O Si Si O O Si O O Si O O O O O O O Hf Hf O O Hf O O O Hf O O Hf O Hf O O Hf O Hf O O Hf Hf O O Hf O O Hf O O O O Hf Hf Hf O O O O O Hf O Hf O O O O O O O O Hf Hf O O O Hf Hf Hf O O O O O O Hf Hf O O Mg O Mg O Ba O Mg O O Ba O Ba Mg Ba O", "tags": "0001010000110101000111100111100111110110010100100001100100011101111000111121211111212121212121111122121121212222111221222221121112212212122212221111111111111111", "positions_angstrom": [[9.522, 5.212, 6.558], [1.116, 10.161, 7.769], [8.882, 2.516, 6.551], [0.832, 0.336, 12.763], [2.77, 6.05, 5.726], [8.055, 3.265, 15.129], [8.828, 3.955, 5.774], [6.67, 3.954, 9.124], [2.35, 8.626, 5.844], [1.227, 9.735, 6.179], [8.59, 7.004, 12.526], [0.278, 5.374, 12.163], [7.623, 1.512, 6.284], [4.29, 8.478, 10.044], [9.323, 7.994, 6.498], [3.205, 4.526, 9.315], [2.025, 3.406, 5.463], [4.542, 7.228, 9.009], [2.175, 1.933, 7.514], [3.407, 9.669, 10.768], [8.462, 1.304, 10.469], [0.198, 1.356, 9.243], [2.296, 2.422, 13.783], [5.944, 7.46, 8.19], [6.15, 8.318, 6.81], [4.411, -0.018, 11.738], [10.099, 6.879, 11.978], [9.399, 8.042, 9.521], [2.749, 0.307, 9.736], [8.635, 5.38, 7.926], [1.447, 2.0, 6.057], [6.928, 10.318, 12.044], [6.078, 2.182, 11.014], [7.363, 1.325, 11.62], [0.328, 4.208, 10.981], [0.926, 1.939, 13.109], [1.71, 0.561, 5.336], [4.178, 3.231, 9.656], [7.879, 2.171, 12.849], [3.375, 7.465, 6.294], [9.518, 6.581, 5.716], [8.625, 2.043, 14.308], [7.717, 8.217, 6.39], [4.18, 5.801, 9.733], [3.365, 7.484, 7.919], [2.111, 4.739, 6.44], [1.343, 9.302, 13.032], [8.258, 4.146, 8.901], [6.875, 0.624, 7.45], [3.033, 4.495, 7.735], [9.944, 7.774, 8.004], [8.397, 0.563, 14.901], [0.65, 2.802, 11.71], [5.924, 9.937, 6.903], [8.842, 2.826, 8.149], [9.843, 9.557, 9.964], [4.935, 7.755, 5.839], [0.576, 4.932, 6.938], [10.242, 9.147, 5.81], [2.338, 8.976, 11.762], [9.304, 0.452, 9.398], [5.712, 2.688, 9.516], [5.98, 1.523, 8.443], [10.378, 7.09, 10.406], [5.489, 9.872, 12.842], [9.374, 4.249, 10.17], [7.883, 7.823, 9.891], [1.67, 0.915, 8.666], [10.326, 1.927, 6.18], [8.086, 10.448, 8.296], [1.786, 4.464, 10.117], [1.811, 9.105, 14.551], [6.56, 9.923, 18.01], [0.224, 8.111, 12.854], [1.24, 4.333, 23.325], [8.29, -0.03, 16.821], [8.245, 5.778, 21.795], [9.704, 4.821, 17.107], [8.159, 5.625, 19.765], [1.225, 8.548, 16.483], [2.518, 7.041, 16.779], [7.036, 4.721, 17.184], [6.488, 1.942, 21.319], [10.019, 4.959, 19.09], [1.233, 1.89, 23.262], [8.303, 0.766, 19.662], [2.988, 3.186, 22.901], [1.327, 5.827, 19.734], [6.49, 3.192, 22.905], [0.927, 3.294, 19.221], [4.743, 9.584, 23.322], [3.044, 3.288, 19.262], [9.987, 7.185, 21.304], [10.08, 1.762, 19.093], [7.983, 8.599, 16.06], [4.232, 8.396, 18.869], [8.395, 6.581, 16.862], [6.435, 1.406, 19.067], [6.493, 9.912, 21.508], [8.246, 9.59, 23.319], [6.412, 4.948, 19.012], [2.993, 4.656, 21.51], [8.206, 8.683, 19.802], [6.306, 8.454, 19.355], [9.989, 9.912, 21.498], [3.017, 4.713, 17.942], [2.988, 1.935, 21.314], [3.072, 1.692, 18.226], [4.743, 0.527, 21.799], [9.993, 8.439, 22.888], [1.24, 0.524, 21.787], [9.982, 1.939, 21.308], [5.318, 3.195, 19.153], [5.241, -0.022, 14.28], [6.651, 7.03, 18.046], [8.241, 1.897, 23.271], [4.743, 5.775, 21.798], [6.951, 1.719, 17.203], [2.994, 8.438, 22.892], [6.503, 7.19, 21.313], [2.996, 7.184, 21.309], [2.995, 9.908, 21.501], [4.737, 4.336, 23.33], [10.288, 7.232, 15.679], [1.076, 0.332, 19.679], [1.242, 7.142, 23.257], [4.797, 0.361, 19.721], [2.939, 6.714, 18.79], [10.098, 8.63, 19.414], [8.252, 7.146, 23.27], [6.492, 4.663, 21.516], [1.655, 8.415, 18.823], [8.241, 0.531, 21.793], [1.242, 5.77, 21.791], [2.959, 10.137, 18.832], [4.736, 1.893, 23.275], [8.711, 3.297, 19.074], [4.748, 7.143, 23.268], [8.242, 4.341, 23.326], [9.992, 4.657, 21.505], [4.715, 5.851, 19.685], [6.498, 8.44, 22.898], [9.988, 3.186, 22.897], [1.244, 9.584, 23.312], [5.681, 8.275, 12.838], [7.19, 8.025, 11.633], [9.641, 1.571, 17.195], [6.647, 4.576, 15.217], [9.845, 6.963, 18.408], [5.234, 8.228, 15.795], [2.795, 9.896, 16.908], [8.807, 7.696, 14.405], [10.218, 2.335, 14.101], [4.906, 4.017, 14.67], [4.214, 1.759, 15.839], [7.542, 6.295, 15.09], [1.318, 4.915, 15.718], [8.388, 3.193, 17.05], [4.116, 3.637, 12.565], [10.071, 9.515, 17.559]]}, "run_times": ["melt and quench of 2 cells with the learned potential PET-MAD, 64 runs (160 atoms): 2,010 to 4,848 s each on 4 vCPUs (AMD EPYC, Intel Xeon).", "r²SCAN relaxation, 128 runs (160 atoms): 110 to 1,041 s each on 16 vCPUs (AMD EPYC, Intel Xeon).", "HSE06 single point, 4 runs (160 atoms): 398 to 559 s each on 16 vCPUs (AMD EPYC)."]}